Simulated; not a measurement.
{"formula": "Na2CrTi2Se6", "space_group": "P-1", "property": "phonon spectrum", "method": {"name": "harmonic phonons by finite displacements in r²SCAN", "program": "The DFT code for the forces and phonopy 4.13 for the interpolation, with our own scripts for the force constants and sums", "known_error": "In our tests of r²SCAN on magnetic insulators, mostly with a U, the highest optical frequency at Γ, without any longitudinal shift, was typically 1% from the measured one and at worst 35% (17 crystals), and the entropy, which lacks the spins' part, up to 22% too low (4)."}, "notes": ["The force constants are from frozen waves at 8 distinct wavevectors, on a superlattice that is at least 12 Å across.", "The LO–TO splitting is from Born charges and ε∞ found by perturbation theory with PBEsol+U, on the crystal as relaxed in PBEsol+U, with a U of 2.8 eV on Cr and 4 eV on Ti, so the longitudinal modes and the highest frequency are less sure than the rest.", "The optical frequencies at Γ are without the shift of the longitudinal modes.", "The sums over the modes are given whether or not the crystal survives to each temperature, and leave out anharmonicity, thermal expansion and the spins' part.", "An instability between the calculated wavevectors could be missed, as could a weak one to a uniform strain.", "The Debye temperature is that of a Debye spectrum with the same mean frequency, and can lie far from the usual one, which rests on the sound waves.", "The dispersion's lines are in the reciprocal axes of the conventional cell, and run from Γ up to the wave that doubles the primitive cell. A point with * is interpolated, which is least sure for the lowest branches, and can make a real mode imaginary. At ζ = 0 the longitudinal modes have their shift for that direction.", "Wavevectors q are in the reciprocal axes of the conventional cell.", "The remaining notes are on the crystal's structure and ground state.", "r²SCAN can choose the wrong magnetic order, or give one to a crystal that really has none."], "caution": "The crystal's structure or ground state is in some doubt; see the notes after the results.", "values": {"has_imaginary_modes": false, "highest_frequency_cm-1": 312, "optical_frequencies_at_gamma_cm-1": [76, 94, 104, 109, 115, 117, 129, 132, 138, 138, 140, 143, 151, 154, 157, 162, 165, 179, 180, 186, 192, 193, 194, 197, 217, 241, 242, 243, 247, 305], "highest_longitudinal_frequency_at_gamma_cm-1": 310, "frequencies_at_zone_boundary_cm-1": {"q = (0, 0, 1/2)": [30, 33, 57, 78, 90, 102, 104, 108, 122, 124, 130, 134, 139, 147, 147, 147, 155, 161, 165, 169, 172, 179, 183, 190, 192, 196, 217, 228, 241, 242, 243, 248, 312], "q = (1/2, 0, 0)": [52, 69, 72, 86, 90, 92, 95, 103, 116, 120, 130, 132, 139, 142, 145, 146, 149, 154, 167, 169, 177, 181, 186, 187, 191, 195, 207, 217, 252, 256, 258, 278, 286], "q = (0, 1/2, 0)": [56, 67, 75, 77, 96, 98, 105, 107, 116, 117, 119, 131, 134, 137, 142, 144, 154, 157, 160, 167, 171, 182, 184, 188, 196, 201, 205, 222, 257, 258, 258, 265, 281], "q = (1/2, 1/2, 1/2)": [58, 69, 78, 86, 90, 91, 93, 98, 106, 123, 132, 133, 136, 137, 144, 151, 154, 160, 167, 172, 173, 177, 184, 188, 193, 194, 211, 215, 248, 250, 256, 280, 287], "q = (1/2, 0, 1/2)": [58, 66, 84, 88, 92, 98, 99, 102, 110, 111, 126, 133, 138, 143, 149, 150, 158, 162, 162, 167, 172, 180, 180, 188, 191, 199, 208, 216, 248, 248, 258, 278, 281], "q = (0, 1/2, 1/2)": [60, 63, 73, 81, 86, 86, 99, 104, 107, 113, 120, 131, 144, 146, 149, 152, 152, 156, 156, 169, 177, 178, 179, 188, 196, 199, 208, 222, 254, 255, 262, 265, 286], "q = (1/2, 1/2, 0)": [60, 66, 76, 83, 88, 100, 105, 106, 110, 120, 127, 134, 140, 141, 144, 146, 150, 159, 163, 166, 176, 178, 179, 190, 195, 200, 209, 214, 248, 257, 259, 275, 281]}, "dispersion_cm-1": {"(ζ, 0, 0)": {"ζ = 0": [0, 0, 0, 89, 94, 104, 109, 115, 119, 129, 135, 138, 140, 142, 143, 151, 155, 157, 162, 166, 179, 180, 186, 192, 193, 197, 211, 241, 242, 243, 243, 262, 305], "ζ = 1/4*": [30, 44, 64, 84, 92, 99, 106, 109, 110, 122, 125, 136, 138, 143, 148, 150, 153, 157, 167, 169, 175, 178, 183, 191, 193, 204, 208, 221, 240, 251, 266, 271, 291], "ζ = 1/2": [52, 69, 72, 86, 90, 92, 95, 103, 116, 120, 130, 132, 139, 142, 145, 146, 149, 154, 167, 169, 177, 181, 186, 187, 191, 195, 207, 217, 252, 256, 258, 278, 286]}, "(0, ζ, 0)": {"ζ = 0": [0, 0, 0, 77, 94, 104, 109, 115, 118, 129, 133, 138, 139, 140, 143, 151, 154, 157, 162, 168, 180, 185, 186, 192, 193, 197, 216, 230, 241, 242, 244, 261, 305], "ζ = 1/4*": [29, 43, 67, 83, 86, 92, 104, 114, 117, 121, 125, 132, 136, 140, 145, 148, 154, 161, 165, 166, 172, 181, 186, 192, 195, 209, 212, 217, 235, 257, 259, 265, 292], "ζ = 1/2": [56, 67, 75, 77, 96, 98, 105, 107, 116, 117, 119, 131, 134, 137, 142, 144, 154, 157, 160, 167, 171, 182, 184, 188, 196, 201, 205, 222, 257, 258, 258, 265, 281]}, "(0, 0, ζ)": {"ζ = 0": [0, 0, 0, 76, 94, 104, 109, 115, 117, 129, 132, 138, 139, 140, 144, 151, 154, 157, 162, 165, 180, 186, 188, 192, 193, 197, 216, 221, 241, 242, 243, 248, 310], "ζ = 1/4*": [21, 22, 39, 76, 93, 102, 109, 115, 117, 124, 129, 136, 142, 145, 146, 149, 152, 161, 163, 169, 175, 184, 186, 190, 193, 196, 217, 225, 241, 242, 243, 248, 311], "ζ = 1/2": [30, 33, 57, 78, 90, 102, 104, 108, 122, 124, 130, 134, 139, 147, 147, 147, 155, 161, 165, 169, 172, 179, 183, 190, 192, 196, 217, 228, 241, 242, 243, 248, 312]}}, "density_of_states": {"bin_width_cm-1": 20, "percent_of_modes": [0, 1, 3, 5, 10, 10, 11, 14, 12, 11, 7, 3, 5, 5, 3, 0]}, "mean_frequency_cm-1": 158, "mean_frequency_by_element_cm-1": {"Na": 145, "Cr": 209, "Ti": 188, "Se": 144}, "debye_temperature_of_the_mean_frequency_K": 304, "widest_gap_cm-1": 0, "zero_point_energy_meV_per_atom": 29.4, "vibrational_free_energy_meV_per_atom": {"50 K": 29, "100 K": 25, "200 K": 5, "298 K": -26, "600 K": -163, "1000 K": -405}, "vibrational_entropy_J_per_K_mol_atoms": {"50 K": 3.5, "100 K": 11.8, "200 K": 25.4, "298 K": 34.6, "600 K": 51.5, "1000 K": 64.1}, "isochoric_heat_capacity_J_per_K_mol_atoms": {"50 K": 7.4, "100 K": 16.4, "200 K": 22.2, "298 K": 23.6, "600 K": 24.6, "1000 K": 24.8}, "isochoric_specific_heat_at_298_K_J_per_g_K": 0.389, "mean_on_site_force_constant_N_per_m": {"Na": 31, "Cr": 149, "Ti": 115, "Se": 110}, "rms_displacement_along_one_axis_at_298_K_Å": {"Na": 0.145, "Cr": 0.092, "Ti": 0.108, "Se": 0.097}, "rms_displacement_along_one_axis_at_0_K_Å": {"Na": 0.074, "Cr": 0.044, "Ti": 0.05, "Se": 0.043}, "rms_displacement_by_axis_at_298_K_Å": {"Na": {"a": 0.158, "b": 0.154, "c": 0.13}, "Cr": {"a": 0.087, "b": 0.087, "c": 0.101}, "Ti": {"a": 0.11, "b": 0.099, "c": 0.113}, "Se": {"a": 0.093, "b": 0.094, "c": 0.102}}}, "structure": {"cell": {"a": 6.34, "b": 6.379, "c": 7.377, "alpha": 72.56, "beta": 82.29, "gamma": 60.4}, "sites": [["Na", "2i", 0.3287, 0.8255, 0.4984], ["Cr", "1a", 0, 0, 0], ["Ti", "2i", 0.3474, 0.3064, 0.0005], ["Se", "2i", 0.0024, 0.2603, 0.2024], ["Se", "2i", 0.3182, 0.0801, 0.7808], ["Se", "2i", 0.3329, 0.5965, 0.2024]], "relaxed_in": "r²SCAN", "starting_structure": "a calculated one from the Alexandria database"}, "ground_state": {"method": "r²SCAN", "program": "dft", "energy_above_hull_meV_per_atom": 9, "magnetic_order": "ferromagnetic", "kind_of_order_is_decided_in_this_method": false}, "notes_on_the_results": {"notes": ["The zone's boundary is listed only where a wave doubles the cell. The softest mode there has 69% of its kinetic energy on Se and 25% on Ti. Ti moves furthest.", "The spectrum has no gap wider than 6 cm⁻¹.", "The forces are those of its calculated ferromagnetic order at 0 K.", "The remaining notes are on the crystal's structure and ground state.", "The crystal's relaxation began in space group C2/m with 11 atoms in the primitive cell, and didn't keep that symmetry.", "The magnetic order is undecided, since an order that lay near or below parallel spins in rougher runs has no final run on this structure.", "Without a U, the gap in r²SCAN of a compound with moments on an open d shell can be several times too narrow."]}, "run_times": {"this_property": ["r²SCAN single point, 163 runs (spin-polarised): from 30 s (11 atoms, 256 k-points) to 7.0 min (22 atoms, 128 k-points) on 16 vCPUs, summing to 4.0 h.", "PBEsol+U single point, 9 runs (spin-polarised): from 10 s (22 atoms, 24 k-points) to 77 s (22 atoms, 90 k-points) on 16 vCPUs, summing to 4.4 min.", "PBEsol+U single point, 4 runs (22 atoms, spin-polarised): from 13 s (12 k-points, light settings) to 39 s (18 k-points) on 4 vCPUs (AMD EPYC), summing to 1.8 min.", "PBEsol+U search for the lowest filling of the orbitals, 3 runs (22 atoms, 8 k-points, spin-polarised, light settings): 42 s to 14 min each on 4 vCPUs (AMD EPYC), summing to 28 min.", "PBEsol+U relaxation, 2 runs (22 atoms, 48 k-points, spin-polarised): 46 s (2 steps) and 2.2 min (6 steps) on 16 vCPUs.", "PBEsol+U single point with band energies, 2 runs (11 atoms, 180 k-points, spin-polarised): 29 s (bands at 22 k-points) and 57 s (bands at 305 k-points) on 16 vCPUs.", "PBEsol+U DFPT permittivity and Born charges with their ground state (11 atoms, 100 k-points, 800-point k-mesh for the field's response in a reduced basis, spin-polarised): 6.4 min on 32 vCPUs (Intel Xeon).", "phonopy, phonon spectrum and thermal properties from given force constants (11 atoms): 11 s on 4 vCPUs (Intel Xeon).", "phonopy, phonon density of states from given force constants (11 atoms): 5 s on 4 vCPUs (Intel Xeon).", "phonopy, phonon dispersion from given force constants (11 atoms): 1 s on 4 vCPUs (Intel Xeon).", "Together these used 72 vCPU-hours."]}}